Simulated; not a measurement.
{"property": "how strain changes a hop's barrier", "host": "zinc-blende InP", "formula": "InP", "defect": "Be on a site of In paired with a vacancy of In", "symbol": "Be_In–v_In", "method": "Plane-wave PAW DFT, in a supercell of 256 sites with one k-point away from Γ, Gaussian smearing of 0.01 eV and no symmetry, at 0 K and without vibrations, dispersion or spin–orbit coupling. The starts are the lowest form and the highest saddle of the lowest path for long-range travel that a search with elastic bands had found in r²SCAN, without strain and with an older build. That path keeps the vacancy within 5.8 Å of the guest. r²SCAN relaxed the atoms to 0.005 eV/Å without strain, and to 0.01 at each strain of the series. The saddle, to twice those forces, came from a minimum-mode search that tested its curvature and order once but not its ends, and was mostly followed by relaxations across that mode and our own Newton steps along it. HSE06 and PBEsol each moved the atoms again, without strain. Each method has its own lattice and elastic constants, and its cutoff's middle is 450 eV in r²SCAN, 390 eV in HSE06 and 390 eV in PBEsol. Each relaxed cell was searched for lower electronic states. A strained one starts from the unstrained structure and magnetic order, so another form may come lower under strain. Dipoles come from the stress less the perfect supercell's, averaged over the defect's own symmetry. Charged formation energies have Kumagai and Oba's correction, with r²SCAN's static permittivity and its slope in the strain. Their dipoles take the band edge's own slope, in place of the program's estimated offset. A barrier is a plain difference of energies.", "known_error": "This kind missed its check against measurements. The main methods missed five measured migration volumes, all small, by 93% of their mean size on average. Only one was in a host with a gap, germanium, where r²SCAN has the right sign but over twice the size. No saddle's anisotropy was checked. A migration volume can depend on the supercell's size, mostly in oxides and Ge. In r²SCAN a larger supercell changed 13 of 77 migration volumes by over 10% and 0.5 Å³, with a median of 19% among those. Ten of them were among the 32 in oxides, and two among the five in Ge.", "definitions": "Strain and stress are positive in tension. The conventional cell's a lies along x and its b in the plane of x and y, and tensors are listed as xx, yy, zz, yz, xz and xy. The elastic dipole is minus the formation energy's slope in the strain, with the atoms' chemical potentials fixed. The relaxation volume is that energy's slope in the pressure, where 1 Å³ is 6.24 meV/GPa. It's the crystal's change of volume at a fixed number of sites. An atom's listed neighbours are only its nearest, and may leave out bonds that are over about a tenth longer. So these volumes and the series leave out the new site that a vacancy's atom may take elsewhere, which its formation volume and enthalpy would include. A charged defect's values depend on where its electrons go, and have the Fermi level tied to the valence band's top unless they name the conduction band. Where a strain splits either edge, dipoles and slopes take its mean. The barrier is the saddle's energy over the lowest form's, which needn't lie beside it, and leaves out the defect's formation. The migration dipole is the saddle's less the mean over the lowest form's orientations, and a positive migration volume means that pressure raises the barrier. Under biaxial strain the crystal is a film on the named plane with a free face, and under uniaxial stress a bar along the named direction with free sides, both by linear elasticity. Slopes are for the printed orientation under each equivalent plane or direction. The series takes at each sign the one that lowers the energy most, as if the defect could turn, and does so for the form and the saddle separately, so it gives the easiest copy of this hop, which needn't be enough for long-range travel. The barrier's slopes hold only while a strain splits the lowest form's orientations by less than kT.", "notes": ["The guest and the vacancy have formal charges of one sign, so the pair may not stay together.", "At the charge -4: In the search this pair lay above its separated parts at every Fermi level, so it isn't bound, and would last only while they can't move.", "This charge needn't be the stable one at a given Fermi level.", "The series has no value for the saddle at a biaxial strain of +1%, a biaxial strain of +2% and a uniaxial strain of +1%, since its run didn't finish."], "host_crystal": {"space_group": "F-43m", "a_b_c_Å": {"r²SCAN": [5.907, 5.907, 5.907], "HSE06": [5.902, 5.902, 5.902], "PBEsol": [5.878, 5.878, 5.878]}, "volume_per_atom_Å3": {"r²SCAN": 25.76, "HSE06": 25.7, "PBEsol": 25.39}, "bulk_modulus_GPa": {"r²SCAN": 68, "HSE06": 69, "PBEsol": 67}, "elastic_constants_in_r²SCAN_GPa": {"C11": 98, "C12": 53, "C44": 46}, "band_gap_eV": {"r²SCAN": 1.03, "HSE06": 1.36, "PBEsol": 0.57}, "gap_under_pressure_meV_per_GPa": {"r²SCAN": 85.5, "HSE06": 88.5, "PBEsol": 80.2}}, "lowest_form": {"charge": -4, "net_spin_μB": 0, "structure_in_r²SCAN": {"point_group_within_0.04_Å": "m", "in_words": "One Be has 4 P at 2.18 to 2.29 Å, and lies on a site of In, which in the perfect crystal has 4 neighbours at a mean 2.56 Å. A site of In, which in the perfect crystal has 4 neighbours at a mean 2.56 Å, is empty, with 3 P at 2.23 to 2.24 Å and 1 P at 2.51 Å from its middle. The host's other largest moves are P by 0.37 Å, P by 0.33 Å, P by 0.33 Å and P by 0.32 Å.", "nearest_atoms_Å": ["Be -1.47 -1.47 -0.04", "P -0.12 -0.12 -1.10", "P 0.18 2.77 1.32", "P 2.77 0.18 1.32", "P 2.76 2.76 -1.25", "P -2.81 -2.81 -1.27", "P -2.77 -0.18 1.34", "P -0.18 -2.77 1.34"]}, "Bader_charges_and_volumes_in_r²SCAN": "Be +1.61 e and 2.6 Å³; the perfect host's In +0.98 e and 21.6 Å³; the perfect host's P -0.98 e and 30.0 Å³", "elastic_dipole_eV": {"r²SCAN": [-16.5, -16.5, -17.7, 0.3, 0.3, 0.6], "HSE06": [-16.2, -16.2, -17.6, 0.3, 0.3, 0.7], "PBEsol": [-19.2, -19.2, -20.5, 0.3, 0.3, 0.8]}, "relaxation_volume_Å3": {"r²SCAN": -39.7, "HSE06": -38.5, "PBEsol": -47.2}, "relaxation_volume_with_the_Fermi_level_at_the_conduction_band_Å3": {"r²SCAN": -94.5, "HSE06": -95.3, "PBEsol": -98.6}}, "saddle": {"charge": -4, "net_spin_μB": 0, "structure_in_r²SCAN": {"point_group_within_0.04_Å": "m", "in_words": "One Be lies between the sites, with 1 P at 2.04 Å and 2 P at 2.31 Å. A site of In, which in the perfect crystal has 4 neighbours at a mean 2.56 Å, is empty, with 3 P at 2.23 to 2.39 Å and 1 P at 2.55 Å from its middle. A second has the same distances. The host's other largest moves are P by 0.33 Å, P by 0.33 Å, P by 0.32 Å and P by 0.32 Å.", "nearest_atoms_Å": ["Be 0.42 -0.42 0.28", "P -0.15 0.15 -1.59", "P -2.96 -2.55 -1.44", "P 2.55 2.96 -1.44", "P -2.96 0.07 1.20", "P -0.07 2.96 1.20", "P -0.12 -2.45 1.24", "P 2.45 0.13 1.24"]}, "Bader_charges_and_volumes_in_r²SCAN": "Be +1.63 e and 3.1 Å³", "elastic_dipole_eV": {"r²SCAN": [-14.3, -14.3, -10.9, 1.8, -1.8, -3.0], "HSE06": [-13.9, -13.9, -10.4, 1.8, -1.8, -3.0], "PBEsol": [-18.0, -18.0, -14.1, 1.1, -1.1, -2.7]}, "relaxation_volume_Å3": {"r²SCAN": -30.9, "HSE06": -29.4, "PBEsol": -40.1}, "relaxation_volume_with_the_Fermi_level_at_the_conduction_band_Å3": {"r²SCAN": -85.6, "HSE06": -86.2, "PBEsol": -91.5}}, "hop": {"largest_moves_between_its_ends": "Be by (2.9, 2.9, 0.0) Å", "barrier_eV": {"r²SCAN": 2.08, "HSE06": 2.16, "PBEsol": 2.08}, "migration_dipole_eV": {"r²SCAN": [2.6, 2.6, 6.0, 1.8, -1.8, -3.0], "HSE06": [2.8, 2.8, 6.2, 1.8, -1.8, -3.0], "PBEsol": [1.6, 1.6, 5.6, 1.1, -1.1, -2.7]}, "migration_volume_Å3": {"r²SCAN": 8.8, "HSE06": 9.1, "PBEsol": 7.0}, "slopes_of_the_barrier": {"meV_per_%_of_biaxial_strain": {"(0 0 1)": {"r²SCAN": 13, "HSE06": 11, "PBEsol": 30}, "(0 1 0), (1 0 0)": {"r²SCAN": -58, "HSE06": -60, "PBEsol": -54}}, "meV_per_%_of_strain_under_uniaxial_stress": {"[1 1 0]": {"r²SCAN": 37, "HSE06": 36, "PBEsol": 42}, "[1 -1 0]": {"r²SCAN": -23, "HSE06": -24, "PBEsol": -13}, "[1 0 -1], [0 1 1]": {"r²SCAN": -47, "HSE06": -49, "PBEsol": -37}, "[0 1 -1], [1 0 1]": {"r²SCAN": -11, "HSE06": -11, "PBEsol": -16}}}, "classical_rates_with_an_assumed_prefactor_of_1e13_per_s": {"at_400_°C": {"log10_of_hops_per_s": {"r²SCAN": -2.6, "HSE06": -3.2, "PBEsol": -2.6}, "factor_at_1_GPa_of_pressure": {"r²SCAN": 0.39, "HSE06": 0.38, "PBEsol": 0.47}, "range_of_the_methods_in_decades": 0.6}}}, "agreement_of_the_methods": "Each of the defect's volumes and slopes has 3 methods. Of the 11 that aren't close to zero, they agree on every sign, and their range is a median 22% of the largest size.", "series_in_r²SCAN": {"hydrostatic_pressure": {"volume_change_%": [-1.5, 0.0, 1.5], "pressure_GPa": [1.06, 0.0, -0.99], "lowest_form": {"mean_distance_from_Be_to_its_4_nearest_P_Å": [2.244, 2.259, 2.274], "mean_distance_from_an_empty_site_of_In_to_its_neighbours_Å": [2.26, 2.305, 2.35]}, "saddle": {"mean_distance_from_Be_to_its_1_nearest_P_Å": [2.03, 2.037, 2.044], "mean_distance_from_an_empty_site_of_In_to_its_neighbours_Å": [2.324, 2.361, 2.397]}, "barrier_eV": [2.134, 2.08, 2.021]}, "biaxial_strain_on_(0 0 1)_unless_another_is_named": {"strain_%": [-2.0, -1.0, 0.0, 1.0, 2.0], "stress_GPa": [-1.98, -0.96, 0.0, 0.9, 1.75], "volume_change_per_unit_strain": 0.91, "lowest_form": {"plane": ["(0 1 0)", "(0 1 0)", null, "(0 0 1)", "(0 0 1)"], "mean_distance_from_Be_to_its_4_nearest_P_Å": [2.238, 2.248, 2.259, 2.266, 2.274], "mean_distance_from_an_empty_site_of_In_to_its_neighbours_Å": [2.258, 2.281, 2.305, 2.337, 2.37]}, "saddle": {"mean_distance_from_Be_to_its_1_nearest_P_Å": [2.045, 2.041, 2.037, null, null], "mean_distance_from_an_empty_site_of_In_to_its_neighbours_Å": [2.313, 2.336, 2.361, null, null]}, "barrier_eV": [2.048, 2.07, 2.08, null, null]}, "uniaxial_stress_along_[1 1 0]_unless_another_is_named": {"strain_%": [-1.0, 0.0, 1.0], "stress_GPa": [-0.94, 0.0, 0.91], "volume_change_per_unit_strain": 0.45, "lowest_form": {"direction": ["[1 0 -1]", null, "[1 1 0]"], "mean_distance_from_Be_to_its_4_nearest_P_Å": [2.254, 2.259, 2.26], "mean_distance_from_an_empty_site_of_In_to_its_neighbours_Å": [2.293, 2.305, 2.322]}, "saddle": {"mean_distance_from_Be_to_its_1_nearest_P_Å": [2.039, 2.037, null], "mean_distance_from_an_empty_site_of_In_to_its_neighbours_Å": [2.348, 2.361, null]}, "barrier_eV": [2.049, 2.08, null]}}, "run_times": ["r²SCAN relaxation and search for lower states of the perfect supercell, in the DFT code (256 atoms): 167 s on 32 vCPUs (AMD EPYC).", "r²SCAN relaxation and search for lower states, in the DFT code (255 atoms): 350 s on 32 vCPUs (AMD EPYC 9755).", "r²SCAN relaxations and searches for lower states under strain of the perfect supercell, in the DFT code, 5 runs (256 atoms): 262 to 529 s each on 32 vCPUs (AMD EPYC).", "r²SCAN relaxations and searches for lower states under strain, in the DFT code (255 atoms): 2,344 s on 32 vCPUs (Intel Xeon 6975P-C).", "r²SCAN saddle search and search for lower states, in the DFT code (255 atoms): 1,422 s on 32 vCPUs (AMD EPYC 9755).", "r²SCAN saddle searches and searches for lower states under strain, in the DFT code (255 atoms): 7,069 s on 32 vCPUs (AMD EPYC 9755).", "HSE06 relaxation and search for lower states of the perfect supercell, in the DFT code (256 atoms): 72 s on one H200.", "HSE06 relaxation and search for lower states, in the DFT code (255 atoms): 78 s on one H100.", "HSE06 saddle search and search for lower states, in the DFT code (255 atoms): 77 s on one H100.", "PBEsol relaxation and search for lower states of the perfect supercell, in the DFT code (256 atoms): 129 s on 32 vCPUs (AMD EPYC).", "PBEsol relaxation and search for lower states, in the DFT code (255 atoms): 221 s on 32 vCPUs (Intel Xeon 6975P-C).", "PBEsol saddle search and search for lower states, in the DFT code (255 atoms): 320 s on 32 vCPUs (AMD EPYC 9755)."]}